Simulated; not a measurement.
{"series": "Capture at the levels of Ca_La in rhombohedral LaAlO₃", "what_changes": "the charge", "about": "These values are gathered from the members' own records, and the series may have further members that aren't given here. A pair of members is compared in the methods that have both. The methods disagree on it if two put it in opposite orders, each by more than any stated margin, and it's otherwise too close to tell if one is within that margin. Signs are counted likewise. A percentage is null where the mean size is within the margin. Agreement between methods doesn't show that they're right.", "quantities": [{"quantity": "the level above the valence band, in eV", "methods_and_checks": ["DFT, in supercells of 120 to 224 sites, with the screened hybrid HSE06, r²SCAN with 1/ε∞ of exact exchange (DD-r²SCAN), the middle-range hybrid HISS and plain r²SCAN. Each has its own band edges and its own curves, along the line between the two charges' minima. A small v is a vacancy. HSE06's levels passed their lab check, missing 55 measured ones, mostly in Si, Ge and GaN, by 0.13 eV on average (10% of the gap), while HISS's and r²SCAN's failed it. HSE06's differences within a host missed by 0.14 eV, nearly their own mean size, its only three in oxides were about 0.4 eV too shallow, and no gate oxide or silicon nitride was checked."], "members": [{"member": "(+1/0)", "note": "Its own record has further notes.", "DD-r²SCAN": 0.54, "HISS": 0.46}, {"member": "(0/-1)", "HSE06": 0.27, "DD-r²SCAN": 0.68, "HISS": 0.62}]}, {"quantity": "the mean of the two charges' relaxation energies, in eV", "methods_and_checks": ["DFT, in supercells of 120 to 224 sites, with the screened hybrid HSE06, r²SCAN with 1/ε∞ of exact exchange (DD-r²SCAN), the middle-range hybrid HISS and plain r²SCAN. Each has its own band edges and its own curves, along the line between the two charges' minima. A small v is a vacancy. These missed their lab check: 20 in HSE06, mostly in GaN, were too large by 0.17 eV on average (53% of their mean), as an offset and not a factor, though changes within a host were good to 28%."], "members": [{"member": "(+1/0)", "note": "Its own record has further notes. HSE06's, DD-r²SCAN's and HISS's rest on an extended curve.", "HSE06": 0.87, "DD-r²SCAN": 1.06, "HISS": 1.26}, {"member": "(0/-1)", "note": "HSE06's, DD-r²SCAN's and HISS's rest on an extended curve.", "HSE06": 0.93, "DD-r²SCAN": 1.08, "HISS": 1.19}], "agreement": {"margin": 0.03, "all methods": {"on_each_member's_sign": {"agree": 2, "disagree": 0}, "on_each_pair's_order": {"agree": 0}}, "DD-r²SCAN against HSE06": {"on_each_member's_sign": {"agree": 2, "disagree": 0}, "on_each_pair's_order": {"agree": 0, "disagree": 0}, "mean_difference": 0.17, "mean_absolute_difference_as_percent_of_the_mean_size": 18.9, "mean_absolute_difference_in_changes_between_members_as_percent_of_their_mean_size": 66.7}, "HISS against HSE06": {"on_each_member's_sign": {"agree": 2, "disagree": 0}, "on_each_pair's_order": {"agree": 0}, "mean_difference": 0.325, "mean_absolute_difference_as_percent_of_the_mean_size": 36.1, "mean_absolute_difference_in_changes_between_members_as_percent_of_their_mean_size": 216.7}}}, {"quantity": "the classical barrier to capturing a hole, in eV, where the level is in the gap and the curves give one under 2.5", "methods_and_checks": ["DFT, in supercells of 120 to 224 sites, with the screened hybrid HSE06, r²SCAN with 1/ε∞ of exact exchange (DD-r²SCAN), the middle-range hybrid HISS and plain r²SCAN. Each has its own band edges and its own curves, along the line between the two charges' minima. A small v is a vacancy. These missed their lab check: half of 16 in HSE06 were 0.12 to 2.3 eV where the measured activation energy is under 0.09, so a high one doesn't show that the real capture is slow."], "members": [{"member": "(+1/0)", "note": "Its own record has further notes. HSE06's, DD-r²SCAN's and HISS's rest on an extended curve.", "DD-r²SCAN": 0.04}, {"member": "(0/-1)", "note": "HSE06's, DD-r²SCAN's and HISS's rest on an extended curve.", "HSE06": 0.08, "DD-r²SCAN": 0.02, "HISS": 0.05}]}]}